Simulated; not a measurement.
{"formula": "SrTi2O5", "space_group": "Cmcm", "property": "phonon spectrum", "method": {"name": "harmonic phonons by finite displacements in r²SCAN", "program": "The DFT code for the forces and phonopy 4.13 for the interpolation, with our own scripts for the force constants and sums", "known_error": "In our tests of r²SCAN on insulators without moments, the highest optical frequency at Γ, without any longitudinal shift, was typically 1.3% from the measured one (91 crystals) and the entropy at 298 K 1.2% (62), with nine in ten within about 6 and 4%, but one soft polar mode was 30% too low."}, "notes": ["The force constants are from frozen waves at 6 distinct wavevectors, on a superlattice that is at least 7 Å across.", "The LO–TO splitting is from Born charges and ε∞ found by perturbation theory with r²SCAN.", "The optical frequencies at Γ are without the shift of the longitudinal modes.", "On a superlattice under 10 Å across the displacements may be off by 5% or more, since it has few of the long waves on which they rest.", "The sums over the modes are given whether or not the crystal survives to each temperature, and leave out anharmonicity and thermal expansion.", "An instability between the calculated wavevectors could be missed, as could a weak one to a uniform strain.", "The Debye temperature is that of a Debye spectrum with the same mean frequency, and can lie far from the usual one, which rests on the sound waves.", "The dispersion's lines are in the reciprocal axes of the conventional cell, and run from Γ up to the wave that doubles the primitive cell. A point with * is interpolated, which is least sure for the lowest branches, and can make a real mode imaginary. At ζ = 0 the longitudinal modes have their shift for that direction. On a superlattice under 10 Å across, a low mode with * can be off by half or more, as one was in our test of HfVGe.", "Wavevectors q are in the reciprocal axes of the conventional cell. After ≡ comes the shortest equivalent one.", "The remaining notes are on the crystal's structure and ground state.", "The gap in r²SCAN is typically 20 to 30% too narrow, by our tests."], "caution": "The crystal's structure or ground state is in some doubt; see the notes after the results.", "structure": {"cell": {"a": 3.873, "b": 10.052, "c": 10.027}, "sites": [["Sr", "4c", 0, 0.0734, 0.25], ["Ti", "8f", 0, 0.3614, 0.059], ["O", "4c", 0, 0.3181, 0.25], ["O", "8f", 0, 0.1734, 0.5327], ["O", "8f", 0, 0.4581, 0.6104]], "relaxed_in": "r²SCAN", "starting_structure": "a calculated one from the Alexandria database"}, "values": {"has_imaginary_modes": false, "highest_frequency_cm-1": 757, "optical_frequencies_at_gamma_cm-1": [78, 104, 110, 130, 131, 132, 138, 139, 144, 164, 174, 179, 211, 216, 226, 243, 264, 265, 274, 307, 316, 329, 332, 349, 352, 358, 371, 404, 406, 442, 450, 454, 455, 479, 480, 497, 509, 554, 557, 588, 613, 664, 687, 718, 728], "highest_longitudinal_frequency_at_gamma_cm-1": 757, "frequencies_at_zone_boundary_cm-1": {"q = (1/2, 1/2, 1/2)": [34, 34, 75, 75, 121, 121, 157, 157, 173, 173, 195, 195, 249, 249, 272, 272, 286, 286, 301, 301, 324, 324, 345, 345, 366, 366, 383, 383, 393, 393, 428, 428, 444, 444, 478, 478, 496, 496, 517, 517, 552, 552, 660, 660, 728, 728, 743, 743], "q = (1, 0, 1/2) ≡ (0, 1, 1/2)": [45, 45, 83, 83, 103, 103, 131, 131, 133, 133, 147, 147, 166, 166, 212, 212, 227, 227, 254, 254, 265, 265, 329, 329, 333, 333, 383, 383, 383, 383, 396, 396, 415, 415, 438, 438, 509, 509, 535, 535, 565, 565, 608, 608, 705, 705, 750, 750], "q = (1/2, 1/2, 0)": [53, 53, 55, 81, 109, 132, 150, 153, 159, 169, 200, 212, 246, 248, 254, 281, 296, 298, 306, 306, 306, 318, 331, 342, 357, 365, 386, 387, 397, 401, 409, 430, 453, 465, 468, 476, 496, 496, 506, 522, 531, 580, 650, 665, 728, 735, 736, 743], "q = (1, 0, 0) ≡ (0, 1, 0)": [59, 60, 68, 87, 88, 98, 118, 120, 128, 128, 140, 163, 166, 194, 204, 206, 221, 249, 254, 257, 266, 287, 302, 316, 342, 345, 349, 383, 384, 394, 398, 403, 418, 418, 422, 439, 499, 506, 523, 564, 566, 574, 580, 632, 683, 730, 743, 747], "q = (0, 0, 1/2)": [62, 62, 68, 68, 111, 111, 131, 131, 137, 137, 150, 150, 161, 161, 215, 215, 221, 221, 277, 277, 298, 298, 303, 303, 333, 333, 358, 358, 365, 365, 415, 415, 454, 454, 473, 473, 492, 492, 519, 519, 555, 555, 653, 653, 698, 698, 739, 739]}, "dispersion_cm-1": {"(ζ, 0, 0)": {"ζ = 0": [0, 0, 0, 78, 104, 110, 130, 131, 132, 138, 139, 144, 171, 174, 179, 216, 226, 243, 264, 265, 274, 288, 307, 329, 332, 349, 352, 358, 371, 404, 406, 442, 450, 453, 455, 479, 480, 497, 509, 554, 557, 588, 613, 664, 687, 718, 728, 738], "ζ = 1/2*": [55, 57, 59, 86, 111, 132, 147, 150, 161, 168, 200, 212, 246, 249, 264, 284, 289, 295, 298, 307, 310, 328, 329, 330, 338, 375, 389, 400, 403, 410, 410, 426, 441, 443, 467, 487, 501, 504, 504, 514, 544, 576, 649, 664, 728, 734, 736, 743], "ζ = 1": [59, 60, 68, 87, 88, 98, 118, 120, 128, 128, 140, 163, 166, 194, 204, 206, 221, 249, 254, 257, 266, 287, 302, 316, 342, 345, 349, 383, 384, 394, 398, 403, 418, 418, 422, 439, 499, 506, 523, 564, 566, 574, 580, 632, 683, 730, 743, 747]}, "(0, ζ, 0)": {"ζ = 0": [0, 0, 0, 78, 104, 110, 130, 131, 132, 138, 139, 163, 164, 174, 179, 211, 223, 226, 243, 264, 265, 274, 316, 329, 332, 341, 352, 358, 371, 404, 406, 435, 450, 454, 455, 479, 480, 497, 509, 534, 554, 557, 588, 664, 684, 718, 728, 757], "ζ = 1/2*": [53, 60, 65, 77, 106, 112, 122, 122, 126, 139, 139, 150, 155, 163, 215, 218, 218, 233, 244, 246, 278, 281, 309, 319, 328, 340, 363, 366, 373, 402, 410, 427, 433, 433, 434, 455, 484, 509, 516, 559, 560, 562, 575, 656, 681, 725, 735, 752], "ζ = 1": [59, 60, 68, 87, 88, 98, 118, 120, 128, 128, 140, 163, 166, 194, 204, 206, 221, 249, 254, 257, 266, 287, 302, 316, 342, 345, 349, 383, 384, 394, 398, 403, 418, 418, 422, 439, 499, 506, 523, 564, 566, 574, 580, 632, 683, 730, 743, 747]}, "(0, 0, ζ)": {"ζ = 0": [0, 0, 0, 78, 110, 112, 130, 131, 138, 139, 144, 164, 174, 175, 211, 216, 226, 243, 264, 265, 274, 300, 307, 316, 329, 349, 352, 358, 362, 371, 406, 442, 450, 454, 455, 474, 479, 480, 509, 554, 557, 588, 613, 651, 687, 718, 728, 749], "ζ = 1/4*": [32, 38, 60, 79, 89, 127, 130, 131, 137, 141, 142, 160, 164, 170, 211, 217, 225, 229, 270, 276, 279, 301, 306, 311, 329, 343, 354, 360, 361, 369, 407, 429, 454, 454, 463, 477, 483, 488, 505, 554, 556, 557, 638, 653, 688, 712, 731, 746], "ζ = 1/2": [62, 62, 68, 68, 111, 111, 131, 131, 137, 137, 150, 150, 161, 161, 215, 215, 221, 221, 277, 277, 298, 298, 303, 303, 333, 333, 358, 358, 365, 365, 415, 415, 454, 454, 473, 473, 492, 492, 519, 519, 555, 555, 653, 653, 698, 698, 739, 739]}}, "density_of_states": {"bin_width_cm-1": 40, "percent_of_modes": [0, 6, 5, 8, 7, 6, 6, 9, 8, 8, 7, 4, 8, 4, 2, 1, 3, 3, 5]}, "mean_frequency_cm-1": 353, "mean_frequency_by_element_cm-1": {"Sr": 139, "Ti": 289, "O": 421}, "debye_temperature_of_the_mean_frequency_K": 677, "widest_gap_cm-1": 0, "zero_point_energy_meV_per_atom": 65.6, "vibrational_free_energy_meV_per_atom": {"50 K": 65, "100 K": 64, "200 K": 55, "298 K": 38, "600 K": -49, "1000 K": -220}, "vibrational_entropy_J_per_K_mol_atoms": {"50 K": 1.5, "100 K": 4.9, "200 K": 12.8, "298 K": 19.7, "600 K": 34.7, "1000 K": 46.9}, "isochoric_heat_capacity_J_per_K_mol_atoms": {"50 K": 2.9, "100 K": 7.6, "200 K": 15.2, "298 K": 19.2, "600 K": 23.2, "1000 K": 24.3}, "isochoric_specific_heat_at_298_K_J_per_g_K": 0.583, "mean_on_site_force_constant_N_per_m": {"Sr": 145, "Ti": 307, "O": 196}, "rms_displacement_along_one_axis_at_298_K_Å": {"Sr": 0.106, "Ti": 0.077, "O": 0.089}, "rms_displacement_along_one_axis_at_0_K_Å": {"Sr": 0.044, "Ti": 0.042, "O": 0.057}, "rms_displacement_by_axis_at_298_K_Å": {"Sr": {"a": 0.07, "b": 0.132, "c": 0.109}, "Ti": {"a": 0.074, "b": 0.076, "c": 0.081}, "O": {"a": 0.089, "b": 0.088, "c": 0.089}}}, "ground_state": {"method": "r²SCAN", "program": "dft", "energy_above_hull_meV_per_atom": 65, "magnetic_order": "none"}, "notes_on_the_results": {"notes": ["The zone's boundary is listed only where a wave doubles the cell. The softest mode there has 67% of its kinetic energy on Sr and 30% on O. Sr moves furthest.", "The spectrum has no gap wider than 6 cm⁻¹.", "The remaining notes are on the crystal's structure and ground state.", "Another structure of this formula, one built by analogy with a form of BaTi₂O₅, in space group C2, lies 53 meV per atom below the crystal."]}, "run_times": {"this_property": ["r²SCAN single point, 17 runs (16 atoms, 96 k-points): 9 to 60 s each on 4 vCPUs, summing to 8.4 min.", "r²SCAN single point, 49 runs (32 atoms, 48 k-points): 17 to 36 s each on 16 vCPUs, summing to 18 min.", "r²SCAN DFPT permittivity and Born charges with their ground state (16 atoms, 80 k-points, further k-points of its own for the field's response): 16 s on 16 vCPUs (AMD EPYC).", "phonopy, phonon spectrum and thermal properties from given force constants (16 atoms): 4 s on 4 vCPUs (AMD EPYC).", "phonopy, phonon density of states from given force constants (16 atoms): 3 s on 4 vCPUs (AMD EPYC).", "phonopy, phonon dispersion from given force constants (16 atoms): 2 s on 4 vCPUs (AMD EPYC).", "Together these used 5.5 vCPU-hours."]}}